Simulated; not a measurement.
{"formula": "C6H14Mo2N2O8S4Zn", "space_group": "P2_1", "property": "refractive index and optical absorption", "method": {"name": "r²SCAN+rVV10 by independent particles, moved to HSE06's gap, without excitons, local fields, phonons or spin–orbit coupling", "program": "dft", "known_error": "In our tests on 54 crystals with direct gaps over 1.2 eV, it missed the refractive index measured below the gap by 3% on average, while Abbe numbers were about a quarter too high, and absorption near the edge was often only half the measured."}, "notes": ["Local fields would lower the index and the absorption most for light polarised perpendicular to its chains.", "The onsets share the error of HSE06's gap. In our tests on 25 oxides of early transition metals to which it gave 2 to 4 eV, HSE06 missed the measured gap, mostly an edge of absorption, by 0.4 eV on average, and was usually too wide.", "Coordinates of k are in the reciprocal axes of the conventional cell.", "The remaining notes are on the crystal's structure and ground state.", "The gap in r²SCAN+rVV10 is typically 20 to 30% too narrow, by our tests."], "structure": {"cell": {"a": 8.618, "b": 10.259, "c": 9.826, "beta": 108.42}, "sites": [["N", "2a", 0.0172, 0.0015, 0.4853], ["N", "2a", 0.1753, 0.1599, 0.9953], ["H", "2a", 0.0536, 0.4534, 0.7378], ["H", "2a", 0.0796, 0.5645, 0.5354], ["H", "2a", 0.1168, 0.0576, 0.4901], ["H", "2a", 0.1002, 0.0822, 0.992], ["H", "2a", 0.136, 0.7604, 0.3052], ["H", "2a", 0.1632, 0.1853, 0.8916], ["H", "2a", 0.2389, 0.9083, 0.3682], ["H", "2a", 0.3372, 0.3313, 0.4799], ["H", "2a", 0.3439, 0.1351, 0.6538], ["H", "2a", 0.3774, 0.0305, 0.0257], ["H", "2a", 0.4152, 0.7116, 0.8959], ["H", "2a", 0.4296, 0.1261, 0.5328], ["H", "2a", 0.4429, 0.2395, 0.9313], ["H", "2a", 0.4774, 0.4202, 0.581], ["Zn", "2a", 0.4653, 0.8904, 0.6582], ["Mo", "2a", 0.0571, 0.8885, 0.6927], ["Mo", "2a", 0.1124, 0.3304, 0.1116], ["C", "2a", 0.0102, 0.4066, 0.6327], ["C", "2a", 0.1356, 0.3091, 0.6164], ["C", "2a", 0.1512, 0.8381, 0.384], ["C", "2a", 0.3466, 0.122, 0.0678], ["C", "2a", 0.3705, 0.1107, 0.2273], ["C", "2a", 0.4567, 0.2306, 0.045], ["O", "2a", 0, 0.3995, 0.9555], ["O", "2a", 0.135, 0.2925, 0.4867], ["O", "2a", 0.2192, 0.9809, 0.7826], ["O", "2a", 0.2265, 0.2484, 0.7198], ["O", "2a", 0.2855, 0.1907, 0.2737], ["O", "2a", 0.3899, 0.0748, 0.5977], ["O", "2a", 0.4547, 0.3493, 0.5085], ["O", "2a", 0.4738, 0.0341, 0.3021], ["S", "2a", 0.0799, 0.7015, 0.8297], ["S", "2a", 0.1633, 0.5019, 0.2749], ["S", "2a", 0.229, 0.7646, 0.5641], ["S", "2a", 0.3957, 0.3882, 0.1018]], "relaxed_in": "r²SCAN+rVV10", "starting_structure": "a measured one from the Crystallography Open Database"}, "values": {"refractive_index_at_long_wavelengths": 1.96, "electronic_permittivity": 3.85, "refractive_index_at_589_nm": 2.03, "refractive_index_at_589_nm_by_polarisation": {"along b": 1.96, "at 51° from c": 1.97, "at 32° from a": 2.16}, "birefringence_at_long_wavelengths": 0.149, "birefringence_at_589_nm": 0.194, "abbe_number": 18, "onset_of_direct_absorption_at_1_per_μm_eV": 3.69, "onset_above_band_gap_eV": 0.02, "onset_of_direct_absorption_at_10_per_μm_eV": 3.94, "direct_absorption_at_589_nm_per_μm": 0, "efficiency_of_an_ideal_solar_cell_0.5_μm_thick_by_direct_absorption_percent": 0.4}, "ground_state": {"method": "r²SCAN+rVV10", "program": "dft", "energy_above_hull_meV_per_atom": 136, "magnetic_order": "none"}, "notes_on_the_results": {"notes": ["Every transition is moved up by 0.96 eV, which makes the least direct gap 3.68 eV, as in HSE06. That is also its band gap.", "The transition across r²SCAN+rVV10's least direct gap, at the zone-boundary point k = (0, 0, 0.5), is weak: its Kane energy 2|p|²/m is 0.02 eV, as a mean over polarisations. That is summed over the 2 transitions within about 0.03 eV of the lowest. The first transition at that point whose mean Kane energy is 1 eV or more lies 0.89 eV higher.", "Some polarisation reaches 1 per μm at 3.69 eV, and at 3.89 eV all of them do, a spread of 0.20 eV. The first polarisation lies at 40° from c and the last at 49° from a, 19° apart. In between, the strongest absorption falls back to 0.36 per μm, at 3.80 eV.", "Up to 11 eV, the mean ε₂, smoothed by 0.1 eV, has 6 peaks, of which the lowest in energy and the most prominent are 3.8 at 4.5 eV, 2.1 at 5.2 eV, 3.7 at 6.0 eV and 3.8 at 7.3 eV."]}, "run_times": {"this_property": ["HSE06 single point with band energies (74 atoms, 12 k-points, bands at 6 k-points): 65 s on 32 vCPUs (AMD EPYC).", "r²SCAN+rVV10 single point with independent-particle optics (74 atoms, 24 k-points, 371 bands, k·p interpolation between the k-points): 89 s on 16 vCPUs (AMD EPYC).", "r²SCAN+rVV10 single point with independent-particle optics (74 atoms, 24 k-points, 1 k-point for the optics, 127 empty bands): 94 s on 16 vCPUs (AMD EPYC).", "Together these used 83 vCPU-minutes."]}}